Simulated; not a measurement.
{"fragment": "cyclo[CH2CHCHCHCHCH]", "formula": "C6H7", "face": "γ-TiAl(110)", "about": "Part of a network of reactions for the thermal atomic layer deposition of TiAl on itself. The slab was cut from the crystal at rev-vdW-DF2's lattice (a = 2.808, c = 4.064 Å), and is 8.4 Å thick, with its lowest 57% of atoms held and Al outermost. Its indices are those of the usual four-atom cell, whose a is √2 times that one. In rev-vdW-DF2 it had the lowest surface energy, by only 1 to 3%, of 8 endings of 5 low-index faces that aren't polar, each in its smallest cell, at chemical potentials midway between those of the film's equilibria with its two neighbouring solids. In rev-vdW-DF2's tests of this slab with Cl, CO and an adatom, a finer k-mesh than the energies' moved an energy of adsorption by up to 0.02 eV (1.3%), a wider cell (where the site was the same) by 0.02 eV (1.4%), and more held layers by 0.09 eV (6.0%), where the percentages are of those energies' mean size. The film is taken to be this form of the crystal, though it may grow in another, or be amorphous. The clean slab has no moment in rev-vdW-DF2, but r²SCAN+rVV10 has a magnetic state that is 5 meV an atom lower, which isn't used.", "method": "Plane-wave PAW DFT. rev-vdW-DF2 made the structures and vibrations, from starts that learned potentials proposed, and r²SCAN+rVV10, optB88-vdW and RPBE are single points on those structures. optB88-vdW is close kin to rev-vdW-DF2, so their agreement shows little, and RPBE has no dispersion, so it binds large fragments too weakly. A star marks what is adsorbed. Each fragment is alone in its cell on a clean face, where a film that grows is crowded and rough. Energies are electronic, with no zero-point energy unless they say so. The slab is Al48Ti36, with its lowest 48 atoms held, in a cell of 1.37 nm² by 25 Å, with a dipole correction. Its k-mesh is 2×2 shifted for structures and 3×3 for energies, which are extrapolated from a Gaussian smearing of 0.2 eV. Each energy had a search for lower electronic states. rev-vdW-DF2's also tested for a magnet, and the other methods have spin only where it found one. Free molecules and solids were relaxed in rev-vdW-DF2 too, in cells and meshes of their own, and each method has one cutoff for them and the slab. Atoms count as bonded within 1.22 times the sum of their covalent radii plus 0.1 Å, and hollows of different stacking aren't told apart. Wavenumbers are with the slab held still, so by the reduced mass the stretch of a bond to one of its atoms is too low, by up to about half where that atom is much the lighter.", "search": "The learned potential PET-MAD relaxed 112 starts, which were made by docking it at random sites. It then tried 96 changes to the lowest. Another learned potential relaxed 144 more starts. DFT relaxed 2 of the proposed structures.", "known_errors": ["Against 9 binding energies of H, O and small molecules on Ru, Rh and Ir, derived from measurements, the mean absolute error was 0.33 eV (29% of the mean size) in rev-vdW-DF2, 0.49 (43%) in r²SCAN+rVV10, 0.33 (29%) in optB88-vdW and 0.29 (25%) in RPBE. In rev-vdW-DF2, all of them were too strong. RPBE's error is mostly that of NH₃ and two alkanes, which it binds too weakly or not at all. In rev-vdW-DF2, 7 differences between them of over 0.2 eV (0.61 on average) were 25% off, and 100% had the right sign. So rev-vdW-DF2 missed our pass mark (0.2 eV and 25%, with differences under 50% off and 85% right in sign). Trends between faces are barely tested. No measured case had a halogen, a precursor or a large ligand, or was on Mo or a compound.", "A random 75 early fragments were searched again, about three times as hard and from another seed. In rev-vdW-DF2 that found a state over 0.1 eV lower (3% of a mean formation energy) in 6 of them, by at most 0.8 eV. The larger ones among them had had about 50 to 65 starts on PET-MAD, where later ones have 112."], "first_starts_that_became_something_else_on_PET-MAD": {"cyclo[CCHCHCH2CHCH]* + H*": 4, "cyclo[CCH2CHCHCHCH]* + H*": 2, "cyclo[CCHCH2CHCHCH]* + H*": 2, "[CH]1[CH][CH]2[CH][CH]2[CH2]1*": 1}, "formation_energy_eV": {"reaction": "6 CH4(g) → cyclo[CH2CHCHCHCHCH]* + 8.5 H2(g)", "rev-vdW-DF2": 6.16, "r²SCAN+rVV10": 7.03, "optB88-vdW": 6.05, "RPBE": 7.75, "range": "1.70 eV, 25% of their mean size (0.98 eV without RPBE)", "signs": "agree"}, "in_rev-vdW-DF2": {"bonded": "C to 1 Al (×2)", "bonds_to_the_slab_Å": {"C5–Al(s)": [2.24], "C10–Al(s)": [2.26]}, "own_bonds_Å": {"C1–C3": 1.4, "C3–C5": 1.41, "C5–C7": 1.52, "C7–C10": 1.52, "C1–C12": 1.4, "C10–C12": 1.41}, "bader_charge_e": -0.74, "bader_charges_e": {"C1": -0.04, "C3": -0.05, "C5": -0.39, "C7": 0.06, "C10": -0.38, "C12": -0.05}, "work_function_eV": {"clean": 4.29, "with_it": 4.04}, "largest_move_of_a_slab_atom_Å": 0.17, "wavenumbers_cm-1": "59 61 90 121 199 210 302 308 499 561 581 714 749 773 853 907 916 942 949 996 1012 1085 1128 1144 1171 1266 1317 1377 1412 1421 1455 1514 2820 2911 3020 3025 3056 3058 3100", "poses_and_their_eV_above_it_on_the_structures_mesh": [["C to 1 Al (×2)", 0.0], ["C to 1 Al (×2)", 0.09]], "structure_Å": "C1 0.00 0.00 2.93; H2 -1.07 -0.02 3.15; C3 0.66 1.22 2.72; H4 0.08 2.15 2.75; C5 2.03 1.28 2.38; H6 2.52 2.25 2.50; C7 2.86 0.05 2.69; H8 3.14 0.06 3.77; H9 3.81 0.07 2.13; C10 2.07 -1.20 2.38; H11 2.61 -2.15 2.48; C12 0.70 -1.19 2.71; H13 0.16 -2.14 2.73; Al(s) 1.69 1.47 0.17; Al(s) 1.69 -1.38 0.16"}, "run_times": ["a search for a fragment's poses with the learned potential PET-MAD (97 atoms): 818 s on 16 vCPUs (AMD EPYC).", "relaxations with a learned potential, and not DFT (97 atoms): 26 s on one shared H100.", "rev-vdW-DF2 relaxation of a slab, 3 runs (84 to 97 atoms): 24 to 205 s each on 16 vCPUs (AMD EPYC).", "rev-vdW-DF2 single point on a slab, with a search for lower electronic states, 3 runs (84 to 97 atoms): 22 to 309 s each on 16 vCPUs (AMD EPYC).", "r²SCAN+rVV10 single point on a slab, with a search for lower electronic states, 2 runs (84 to 97 atoms): 85 to 156 s each on 16 vCPUs (AMD EPYC).", "optB88-vdW single point on a slab, with a search for lower electronic states, 2 runs (84 to 97 atoms): 35 to 58 s each on 16 vCPUs (AMD EPYC).", "RPBE single point on a slab, with a search for lower electronic states, 2 runs (84 to 97 atoms): 26 to 48 s each on 16 vCPUs (AMD EPYC).", "rev-vdW-DF2 force constants of an adsorbate by finite differences in the DFT code, 3 runs (97 atoms): 366 to 740 s each on 16 vCPUs (AMD EPYC, Intel Xeon)."]}